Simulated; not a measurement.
{"formula": "ZrSn2", "space_group": "P6_222", "property": "Mössbauer parameters", "of": {"nucleus": "119Sn"}, "method": {"name": "r²SCAN", "program": "dft", "known_error": "In our tests its isomer shifts missed 27 measured ones by 0.12 mm/s on average, and its splittings were typically a quarter off, and too large for tin(II)."}, "notes": ["The parameters are for atoms at rest. Velocities are for the γ ray of 23.87 keV. The splitting has the sign of eQVzz, for the excited level's tabulated quadrupole moment Q of −132 mb (Stone, IAEA, INDC(NDS)-0833, 2021).", "The isomer shift is against CaSnO₃ or SnO₂, from the density at the nucleus by a straight line that is fitted to the measured shifts of 27 sites. How well it ranks similar crystals hasn't been tested.", "Spin–orbit coupling is left out, which can move the gradients at and beside Sn. In our tests it moved some heavy elements' by next to nothing, and Bi's in Bi₂Se₃ by over half."], "caution": "The crystal's structure or ground state is in some doubt; see the notes after the results.", "structure": {"cell": {"a": 5.547, "c": 7.686}, "sites": [["Zr", "3c", 0.5, 0, 0], ["Sn", "6i", 0.1673, 0.3346, 0]], "relaxed_in": "r²SCAN", "starting_structure": "a calculated one from the Open Quantum Materials Database"}, "values": {"sites": {"Sn": {"isomer_shift_mm_per_s": 2.02, "quadrupole_splitting_mm_per_s": 1.11, "Vzz_1e21_V_per_m2": -12.5, "asymmetry": 0.68, "Vzz_axis": "at 18° to its shortest bond (to Zr)"}}}, "ground_state": {"method": "r²SCAN", "program": "dft", "energy_above_hull_meV_per_atom": 7, "magnetic_order": "none"}, "notes_on_the_results": {"notes": ["By Löwdin's projections, Sn's valence shell holds 1.40 s and 2.73 p electrons, of which the p orbital along the axis of Vzz holds 1.00 electrons, and the two across it 0.86 each on average. These counts move charge from anions to cations, so they compare only between sites with like neighbours, and to about 0.03 electron. In our tests an imbalance of under 0.2 electron followed the gradient poorly. In a few test crystals an s electron was worth about +3.6 mm/s of shift, and a p electron −0.4.", "The remaining notes are on the crystal's structure and ground state.", "The crystal lies 7 meV per atom above another structure of this formula, one from the Materials Project in space group Fddd."]}, "run_times": {"this_property": ["r²SCAN single point with electric field gradients (9 atoms, 2,475 k-points): 15 s on 16 vCPUs (AMD EPYC).", "r²SCAN single point with electric field gradients (9 atoms, 1,296 k-points): 35 s on 4 vCPUs (Intel Xeon).", "r²SCAN single point (9 atoms, 567 k-points): 36 s on 4 vCPUs (Intel Xeon).", "Together these used 8.7 vCPU-minutes."]}}